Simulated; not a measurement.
{"formula": "Cr2Mo3O12", "space_group": "Pbcn", "property": "electric field gradients and quadrupole couplings", "method": {"name": "r²SCAN+U (U = 1 eV on Cr and 2.7 eV on Mo)", "program": "dft", "known_error": "In our tests on 74 crystals, none a known magnet or with a U, 83 quadrupole couplings lay typically 10% from the measured ones, but small ones can be far off, and in four salts with nearly degenerate d orbitals Fe's Mössbauer splittings were mostly 1.6 to 3 times too large."}, "notes": ["The gradients are for atoms at rest. Vzz is the tensor's principal value of largest size. A coupling is the size of eQVzz/h, for the isotope's tabulated quadrupole moment Q (Stone, IAEA, INDC(NDS)-0833, 2021). A site's number counts its element's sites in the structure's order.", "The gradients are those of the magnetic state, whose order, uneven filling of the orbitals or slight distortion can give a site a gradient or an asymmetry that the structure's symmetry forbids. Where it makes a site's atoms differ, the largest is given. An NQR line leaves out the hyperfine field of that order, which would split it.", "The remaining notes are on the crystal's structure and ground state.", "In our tests on oxides, the gap in r²SCAN with a U missed measured ones by 0.5 eV on average, and was about as often too wide as too narrow.", "r²SCAN+U can choose the wrong magnetic order, or give one to a crystal that really has none."], "caution": "Some of these results are doubtful; see the notes after them.", "values": {"sites": {"Cr": {"Vzz_1e21_V_per_m2": -0.21, "asymmetry": 0.81, "isotope": "53Cr", "quadrupole_coupling_size_MHz": 0.75, "highest_NQR_line_MHz": 0.414}, "Mo1": {"Vzz_1e21_V_per_m2": 2.51, "asymmetry": 0.01, "isotope": "95Mo", "quadrupole_coupling_size_MHz": 1.34, "highest_NQR_line_MHz": 0.401}, "Mo2": {"Vzz_1e21_V_per_m2": 2.67, "asymmetry": 0.52, "isotope": "95Mo", "quadrupole_coupling_size_MHz": 1.42, "highest_NQR_line_MHz": 0.407}, "O1": {"Vzz_1e21_V_per_m2": 4.47, "asymmetry": 0.23, "Vzz_axis": "along its bonds to Cr and Mo", "isotope": "17O", "quadrupole_coupling_size_MHz": 2.76, "highest_NQR_line_MHz": 0.821}, "O2": {"Vzz_1e21_V_per_m2": 4.68, "asymmetry": 0.14, "Vzz_axis": "along its bonds to Cr and Mo", "isotope": "17O", "quadrupole_coupling_size_MHz": 2.9, "highest_NQR_line_MHz": 0.866}, "O3": {"Vzz_1e21_V_per_m2": 4.16, "asymmetry": 0.08, "Vzz_axis": "at 20° to its shortest bond (to Mo)", "isotope": "17O", "quadrupole_coupling_size_MHz": 2.57, "highest_NQR_line_MHz": 0.771}, "O4": {"Vzz_1e21_V_per_m2": 4.43, "asymmetry": 0.12, "Vzz_axis": "at 14° to its shortest bond (to Mo)", "isotope": "17O", "quadrupole_coupling_size_MHz": 2.74, "highest_NQR_line_MHz": 0.82}, "O5": {"Vzz_1e21_V_per_m2": 4.08, "asymmetry": 0.21, "Vzz_axis": "at 21° to its shortest bond (to Mo)", "isotope": "17O", "quadrupole_coupling_size_MHz": 2.53, "highest_NQR_line_MHz": 0.751}, "O6": {"Vzz_1e21_V_per_m2": 4.49, "asymmetry": 0.15, "Vzz_axis": "at 12° to its shortest bond (to Mo)", "isotope": "17O", "quadrupole_coupling_size_MHz": 2.78, "highest_NQR_line_MHz": 0.831}}}, "structure": {"cell": {"a": 12.721, "b": 9.224, "c": 9.3}, "sites": [["Cr", "8d", 0.1192, 0.2501, 0.0367], ["Mo", "4c", 0, 0.5233, 0.25], ["Mo", "8d", 0.1457, 0.1, 0.3779], ["O", "8d", 0.0223, 0.1759, 0.4192], ["O", "8d", 0.0604, 0.3688, 0.8822], ["O", "8d", 0.0969, 0.4112, 0.1719], ["O", "8d", 0.1412, 0.0895, 0.9032], ["O", "8d", 0.1755, 0.1331, 0.1953], ["O", "8d", 0.2411, 0.1771, 0.4917]], "relaxed_in": "r²SCAN+U (U = 1 eV on Cr and 2.7 eV on Mo)", "starting_structure": "a calculated one from the Materials Project"}, "ground_state": {"method": "r²SCAN+U", "program": "dft", "energy_above_hull_meV_per_atom": 0, "magnetic_order": "antiferromagnetic"}, "notes_on_the_results": {"notes": ["By Löwdin's projections, O1's p orbital along the axis of Vzz holds 1.53 electrons, and the two across it 1.67 each on average; O2's p orbital along the axis of Vzz holds 1.53 electrons, and the two across it 1.67 each on average; O6's p orbital along the axis of Vzz holds 1.53 electrons, and the two across it 1.66 each on average. These counts move charge from anions to cations, so they compare only between sites with like neighbours, and to about 0.03 electron. In our tests an imbalance of under 0.2 electron followed the gradient poorly.", "Where the asymmetry is near 1, Vzz's sign and axis say little."]}, "run_times": {"this_property": ["r²SCAN+U single point with electric field gradients (68 atoms, 36 k-points, spin-polarised): 4.4 min on 16 vCPUs (AMD EPYC).", "r²SCAN+U single point (68 atoms, 36 k-points, spin-polarised): 5.7 min on 16 vCPUs (AMD EPYC).", "Together these used 2.7 vCPU-hours."]}}